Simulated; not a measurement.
{"formula": "Sc2CoInC", "space_group": "P4/mmm", "property": "electric field gradients and quadrupole couplings", "method": {"name": "r²SCAN", "program": "dft", "known_error": "In our tests on 74 crystals, none a known magnet or with a U, 83 quadrupole couplings lay typically 10% from the measured ones, but small ones can be far off, and in four salts with nearly degenerate d orbitals Fe's Mössbauer splittings were mostly 1.6 to 3 times too large."}, "notes": ["The gradients are for atoms at rest. Vzz is the tensor's principal value of largest size. A coupling is the size of eQVzz/h, for the isotope's tabulated quadrupole moment Q (Stone, IAEA, INDC(NDS)-0833, 2021).", "Spin–orbit coupling is left out, which can move the gradients at and beside In. In our tests it moved some heavy elements' by next to nothing, and Bi's in Bi₂Se₃ by over half.", "The remaining notes are on the crystal's structure and ground state.", "r²SCAN puts the magnetic metals Cr, Fe and Co too low in energy beside many of their compounds, so one that has been made can seem unstable, most of all where that element is among its competing phases.", "r²SCAN can give a metal moments that are too large, or that the real one lacks, and can choose the wrong order."], "caution": "Some of these results are doubtful; see the notes after them.", "values": {"sites": {"Sc": {"Vzz_1e21_V_per_m2": -7.89, "asymmetry": 0.2, "isotope": "45Sc", "quadrupole_coupling_size_MHz": 42.0, "highest_NQR_line_MHz": 8.96}, "Co": {"Vzz_1e21_V_per_m2": -9.54, "asymmetry": 0.04, "isotope": "59Co", "quadrupole_coupling_size_MHz": 96.9, "highest_NQR_line_MHz": 20.8}, "In": {"Vzz_1e21_V_per_m2": -5.73, "asymmetry": 0.87, "Vzz_axis": "along c", "isotope": "115In", "quadrupole_coupling_size_MHz": 107, "highest_NQR_line_MHz": 16.7}, "C": {"Vzz_1e21_V_per_m2": -0.37, "asymmetry": 0.28}}}, "structure": {"cell": {"a": 4.59, "c": 3.835}, "sites": [["Sc", "2e", 0, 0.5, 0.5], ["Co", "1a", 0, 0, 0], ["In", "1c", 0.5, 0.5, 0], ["C", "1b", 0, 0, 0.5]], "relaxed_in": "r²SCAN", "starting_structure": "a calculated one from the Alexandria database"}, "ground_state": {"method": "r²SCAN", "program": "dft", "energy_above_hull_meV_per_atom": 83, "magnetic_order": "antiferromagnetic"}, "notes_on_the_results": {"notes": ["By Löwdin's projections, In's p orbital along the axis of Vzz holds 0.92 electrons, and the two across it 0.93 each on average. These counts move charge from anions to cations, so they compare only between sites with like neighbours, and to about 0.03 electron. In our tests an imbalance of under 0.2 electron followed the gradient poorly.", "At Sc, Co and C, a coarser mesh of k-points may change the gradient by up to a quarter, or by 0.04 × 10²¹ V/m² where it is small.", "The gradients are those of the magnetic state, whose order, uneven filling of the orbitals or slight distortion can give a site a gradient or an asymmetry that the structure's symmetry forbids. Where it makes a site's atoms differ, the largest is given. Vzz runs from −7.89 to −7.61 at Sc. An NQR line leaves out the hyperfine field of that order, which would split it.", "Where the asymmetry is near 1, Vzz's sign and axis say little."]}, "run_times": {"this_property": ["r²SCAN single point with electric field gradients, 2 runs (10 atoms, spin-polarised): 23 s (1,100 k-points) and 57 s (2,376 k-points) on 16 vCPUs (AMD EPYC).", "r²SCAN single point (10 atoms, 560 k-points, spin-polarised): 23 s on 16 vCPUs (AMD EPYC).", "Together these used 27 vCPU-minutes."]}}